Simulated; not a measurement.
{"formula": "C12H14N2O2", "space_group": "P-1", "property": "refractive index and optical absorption", "method": {"name": "r²SCAN+rVV10 by independent particles, moved to HSE06's gap, without excitons, local fields, phonons or spin–orbit coupling", "program": "dft", "known_error": "In our tests on three crystals of molecules or rare-gas atoms the refractive index was 6 to 9% too high, partly because their relaxed cells are denser than the measured ones."}, "notes": ["Local fields, which are strong in a molecule or a molecular ion, would lower the index most along its bonds, and can halve the birefringence, though they hardly changed a carbonate's.", "The onsets rest on HSE06's gap, which is too narrow in such crystals, and leave out excitons, which lower a real edge and so take back much of that error, or reverse it. In our two tests, that gap lay 0.3 and 0.4 eV above the measured edge of absorption.", "Coordinates of k are in the reciprocal axes of the conventional cell.", "The remaining notes are on the crystal's structure and ground state.", "In a crystal of molecules, the gap in r²SCAN+rVV10 was typically 35 to 45% narrower than by G₀W₀ in our tests."], "structure": {"cell": {"a": 7.186, "b": 9.031, "c": 8.921, "alpha": 66.94, "beta": 86.08, "gamma": 72.1}, "sites": [["C", "2i", 0.0733, 0.2761, 0.1749], ["C", "2i", 0.1932, 0.7394, 0.3023], ["C", "2i", 0.1965, 0.5746, 0.3338], ["C", "2i", 0.2401, 0.7782, 0.4328], ["C", "2i", 0.2453, 0.451, 0.4911], ["C", "2i", 0.2869, 0.6564, 0.5867], ["C", "2i", 0.2902, 0.1649, 0.6708], ["C", "2i", 0.291, 0.488, 0.6229], ["C", "2i", 0.2912, -0.0054, 0.6868], ["C", "2i", 0.3325, 0.1983, 0.8018], ["C", "2i", 0.3378, 0.3578, 0.78], ["C", "2i", 0.3973, 0.3879, 0.92], ["H", "2i", 0.0139, 0.4124, 0.1536], ["H", "2i", 0.0966, 0.8369, 0.0645], ["H", "2i", 0.1198, 0.9852, 0.1367], ["H", "2i", 0.1591, 0.5439, 0.2361], ["H", "2i", 0.2242, 0.2587, 0.4234], ["H", "2i", 0.1724, 0.0038, 0.6105], ["H", "2i", 0.2381, 0.9071, 0.4047], ["H", "2i", 0.2757, 0.9171, 0.8131], ["H", "2i", 0.2915, 0.4967, 0.9355], ["H", "2i", 0.3219, 0.6881, 0.6844], ["H", "2i", 0.3611, 0.0973, 0.9219], ["H", "2i", 0.4142, 0.2774, 1.0333], ["H", "2i", 0.4306, 0.9314, 0.6484], ["H", "2i", 0.4627, 0.5851, 0.1022], ["O", "2i", 0.0051, 0.2289, 0.0825], ["O", "2i", 0.2037, 0.1857, 0.2887], ["N", "2i", 0.1502, 0.8623, 0.1508], ["N", "2i", 0.2504, 0.2889, 0.522]], "relaxed_in": "r²SCAN+rVV10", "starting_structure": "a measured one from the Crystallography Open Database"}, "values": {"refractive_index_at_long_wavelengths": 1.85, "electronic_permittivity": 3.5, "refractive_index_at_589_nm": 1.96, "refractive_index_at_589_nm_by_polarisation": {"at 26° from a": 1.55, "at 28° from c": 1.96, "at 45° from b": 2.36}, "birefringence_at_long_wavelengths": 0.61, "birefringence_at_589_nm": 0.81, "abbe_number": 8.4, "onset_of_direct_absorption_at_1_per_μm_eV": 2.93, "onset_above_band_gap_eV": 0.05, "onset_of_direct_absorption_at_10_per_μm_eV": 3.09, "direct_absorption_at_589_nm_per_μm": 0, "efficiency_of_an_ideal_solar_cell_0.5_μm_thick_by_direct_absorption_percent": 5.0}, "ground_state": {"method": "r²SCAN+rVV10", "program": "dft", "energy_above_hull_meV_per_atom": 121, "magnetic_order": "none"}, "notes_on_the_results": {"notes": ["Every transition is moved up by 0.66 eV, which makes the least direct gap 2.88 eV, as in HSE06. That is also its band gap.", "The transition across r²SCAN+rVV10's least direct gap, at the zone-boundary point k = (0, 0, 0.5), is forbidden or nearly so: its Kane energy 2|p|²/m is under 0.01 eV. The first transition at that point whose mean Kane energy is 1 eV or more lies 1.72 eV higher.", "Some polarisation reaches 1 per μm at 2.90 eV, but from 3.76 to 4.03 eV none does, and only at 4.20 eV do they all. The first polarisation lies at 33° from b and the last at 29° from a, 71° apart. In between, the strongest absorption falls back to 0.00 per μm, at 3.90 eV.", "Up to 10 eV, the mean ε₂, smoothed by 0.1 eV, has peaks of 3.6 at 3.4 eV, 4.7 at 4.7 eV, 2.7 at 5.7 eV and 2.8 at 7.6 eV.", "The mean indices, the absorption, its onsets and the efficiency are from n and k averaged over the three principal polarisations, whose permittivities are the eigenvalues of the complex tensor. The electronic permittivity is the mean of those eigenvalues in the static limit, and so needn't be the mean index squared.", "Sunlight (AM1.5G) offers 2.6 mA/cm² above the band gap of 2.88 eV, of which a film 500 nm thick on a mirror, with no reflection at its front, absorbs 2.1. With only the radiative loss of a perfect absorber with that gap, a film's efficiency would be 5.0%.", "The remaining notes are on the crystal's structure and ground state.", "Its volume ends 8% smaller than in the measured structure from which it began. The calculation leaves out thermal and zero-point expansion."]}, "run_times": {"this_property": ["HSE06 single point with band energies (60 atoms, 24 k-points, bands at 4 k-points): 23 s on 32 vCPUs (Intel Xeon).", "r²SCAN+rVV10 single point with independent-particle optics (60 atoms, 36 k-points, 216 bands, k·p interpolation between the k-points): 53 s on 16 vCPUs (Intel Xeon).", "r²SCAN+rVV10 single point with independent-particle optics (60 atoms, 36 k-points, 1 k-point for the optics, 75 empty bands): 19 s on 16 vCPUs (AMD EPYC).", "Together these used 31 vCPU-minutes."]}}